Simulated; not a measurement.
{"formula": "Ca3Co(SeO3)4", "space_group": "I4_1/a", "property": "electric field gradients and quadrupole couplings", "method": {"name": "r²SCAN+U (U = 2.3 eV on Co)", "program": "dft", "known_error": "In our tests on 74 crystals, none a known magnet or with a U, 83 quadrupole couplings lay typically 10% from the measured ones, but small ones can be far off, and in four salts with nearly degenerate d orbitals Fe's Mössbauer splittings were mostly 1.6 to 3 times too large."}, "notes": ["The gradients are for atoms at rest. Vzz is the tensor's principal value of largest size. A coupling is the size of eQVzz/h, for the isotope's tabulated quadrupole moment Q (Stone, IAEA, INDC(NDS)-0833, 2021). A site's number counts its element's sites in the structure's order.", "The gradients are those of the magnetic state, whose order, uneven filling of the orbitals or slight distortion can give a site a gradient or an asymmetry that the structure's symmetry forbids. Where it makes a site's atoms differ, the largest is given. An NQR line leaves out the hyperfine field of that order, which would split it.", "The remaining notes are on the crystal's structure and ground state.", "In our tests on oxides, the gap in r²SCAN with a U missed measured ones by 0.5 eV on average, and was about as often too wide as too narrow.", "r²SCAN+U can choose the wrong magnetic order, or give one to a crystal that really has none."], "caution": "The crystal's structure or ground state is in some doubt; see the notes after the results.", "values": {"sites": {"Ca1": {"Vzz_1e21_V_per_m2": 3.23, "asymmetry": 0.0, "isotope": "43Ca", "quadrupole_coupling_size_MHz": 3.19, "highest_NQR_line_MHz": 0.683}, "Ca2": {"Vzz_1e21_V_per_m2": 3.45, "asymmetry": 0.58, "isotope": "43Ca", "quadrupole_coupling_size_MHz": 3.4, "highest_NQR_line_MHz": 0.702}, "Co": {"Vzz_1e21_V_per_m2": -0.75, "asymmetry": 0.0, "Vzz_axis": "along c", "isotope": "59Co", "quadrupole_coupling_size_MHz": 7.62, "highest_NQR_line_MHz": 1.63}, "Se": {"Vzz_1e21_V_per_m2": -34.8, "asymmetry": 0.08}, "O1": {"Vzz_1e21_V_per_m2": 13.6, "asymmetry": 0.1, "isotope": "17O", "quadrupole_coupling_size_MHz": 8.41, "highest_NQR_line_MHz": 2.52}, "O2": {"Vzz_1e21_V_per_m2": 12.7, "asymmetry": 0.5, "isotope": "17O", "quadrupole_coupling_size_MHz": 7.88, "highest_NQR_line_MHz": 2.26}, "O3": {"Vzz_1e21_V_per_m2": 13.8, "asymmetry": 0.1, "isotope": "17O", "quadrupole_coupling_size_MHz": 8.57, "highest_NQR_line_MHz": 2.57}}}, "structure": {"origin_choice": 2, "cell": {"a": 7.589, "c": 22.575}, "sites": [["Ca", "4a", 0, 0.25, 0.125], ["Ca", "8e", 0, 0.25, 0.3009], ["Co", "4b", 0, 0.25, 0.625], ["Se", "16f", 0.1689, 0.0703, 0.4414], ["O", "16f", 0.0825, 0.446, 0.8752], ["O", "16f", 0.0991, 0.0599, 0.6746], ["O", "16f", 0.1283, 0.3948, 0.0306]], "relaxed_in": "r²SCAN+U (U = 2.3 eV on Co)", "starting_structure": "a calculated one from the Materials Project"}, "ground_state": {"method": "r²SCAN+U", "program": "dft", "energy_above_hull_meV_per_atom": 0, "magnetic_order": "ferromagnetic", "kind_of_order_is_decided_in_this_method": false}, "notes_on_the_results": {"notes": ["By Löwdin's projections, Co's d orbitals hold 7.23 electrons, and dxy + dx²−y² − (dxz + dyz)/2 − dz² is 0.00, with z along the axis of Vzz. These counts move charge from anions to cations, so they compare only between sites with like neighbours, and to about 0.03 electron. A positive imbalance makes Vzz more positive, but uneven p orbitals, which aren't counted, often outweigh it.", "The remaining notes are on the crystal's structure and ground state.", "The magnetic order is undecided, since the lowest states are too close to rank with confidence.", "The gap depends on the order: in r²SCAN+U and on the same k-points, another state, with opposed spins and no net moment, has a gap that is 0.06 eV wider.", "The electrons with a U may settle in several states, and this is the lowest that a search found in this cell."]}, "run_times": {"this_property": ["r²SCAN+U single point with electric field gradients (40 atoms, 75 k-points, spin-polarised): 58 s on 16 vCPUs (AMD EPYC).", "r²SCAN+U single point (40 atoms, 75 k-points, spin-polarised): 67 s on 16 vCPUs (AMD EPYC).", "Together these used 33 vCPU-minutes."]}}